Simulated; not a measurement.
{"formula": "HfTiPd2Sn2", "space_group": "Pm", "property": "orbital make-up of the electronic states", "method": {"name": "r²SCAN, with Löwdin's projections of the states", "program": "our DFT code", "known_error": "In our tests on 61 crystals, our DFT code and VASP agreed within 0.05 eV on a centre and 1 point on a share nine times in ten, but another choice of orbitals often changes a share by 10 to 60% of itself, and typically moves a centre by 0.1 eV, or by 0.3 for an early metal's d and 0.7 for a metal's p."}, "notes": ["Our DFT code projects the states on free atoms' orbitals, made orthogonal by Löwdin's method, and our own script averages over energy, so counts and shares are approximate.", "A shell's centre is the mean energy of the middle 80% of its filled states, over all its element's atoms, and its marks are the means around their 10% and 90% points. Its count includes its share of the bonds, so a formally empty shell has one too.", "Energies are from the valence-band top, and states are counted down to −12 eV, or −17 for Hf 5d, Ti 3d, Sn 5s and Sn 5p. A shell may have gaps between its marks, so its centre is a mean and needn't be a level. Weight in a distant band can pull a mark far out, and the centre too.", "The shares of the highest filled and the lowest empty state are means over any states that are degenerate with them. Those within 0.3 eV can differ, since a flatter band nearby can outweigh that state.", "The rest of the states lies in shells that aren't named, such as most elements' outer s, or in no orbital, as between the atoms. Most metals' empty p shells aren't projected on, so their neighbours' counts and shares take in part of that weight.", "These states are calculated without spin–orbit coupling, which would split Hf 5d and Sn 5p.", "The remaining notes are on the crystal's structure and ground state.", "In an intermetallic compound, boride, carbide or silicide of a transition metal, the gap in r²SCAN can be too wide as well as too narrow."], "structure": {"cell": {"a": 8.839, "b": 4.422, "c": 13.256, "beta": 109.47}, "sites": [["Hf", "1a", 0, 0, 0], ["Hf", "1a", 0.2501, 0, 0.4982], ["Hf", "1a", 0.501, 0, 0], ["Hf", "1b", 0.1241, 0.5, 0.748], ["Ti", "1a", 0.7483, 0, 0.4971], ["Ti", "1b", 0.3759, 0.5, 0.2499], ["Ti", "1b", 0.6243, 0.5, 0.7471], ["Ti", "1b", 0.8748, 0.5, 0.25], ["Pd", "1a", 0.1864, 0, 0.8739], ["Pd", "1a", 0.4391, 0, 0.3722], ["Pd", "1a", 0.6873, 0, 0.8714], ["Pd", "1a", 0.9342, 0, 0.373], ["Pd", "1b", 0.0632, 0.5, 0.1283], ["Pd", "1b", 0.3157, 0.5, 0.6237], ["Pd", "1b", 0.5658, 0.5, 0.1279], ["Pd", "1b", 0.8083, 0.5, 0.6211], ["Sn", "1a", 0.1255, 0, 0.2506], ["Sn", "1a", 0.3783, 0, 0.7488], ["Sn", "1a", 0.6261, 0, 0.2508], ["Sn", "1a", 0.8693, 0, 0.7449], ["Sn", "1b", 0.2517, 0.5, 0.0028], ["Sn", "1b", 0.5021, 0.5, 0.4963], ["Sn", "1b", 0.7501, 0.5, 0.9988], ["Sn", "1b", 0.9952, 0.5, 0.4968]], "relaxed_in": "r²SCAN", "starting_structure": "a calculated one from the Open Quantum Materials Database"}, "values": {"filled_shells": {"Hf 5d": {"electrons_per_atom": 2.9, "centre_eV": -2.35, "lower_mark_eV": -6.1, "upper_mark_eV": -0.5}, "Ti 3d": {"electrons_per_atom": 2.7, "centre_eV": -1.56, "lower_mark_eV": -4.6, "upper_mark_eV": -0.4}, "Pd 4d": {"electrons_per_atom": 9.2, "centre_eV": -4.07, "lower_mark_eV": -5.0, "upper_mark_eV": -2.9}, "Sn 5s": {"electrons_per_atom": 1.4, "centre_eV": -7.68, "lower_mark_eV": -8.9, "upper_mark_eV": -2.9}, "Sn 5p": {"electrons_per_atom": 3.1, "centre_eV": -2.62, "lower_mark_eV": -5.1, "upper_mark_eV": -0.8}}, "shares_within_0.3_eV_of_the_valence_band_top_percent": {"Ti 3d": 49, "Hf 5d": 31, "Sn 5p": 12, "Pd 4d": 2, "the rest": 5}, "shares_within_0.3_eV_of_the_conduction_band_bottom_percent": {"Ti 3d": 48, "Hf 5d": 18, "Pd 4d": 16, "Sn 5p": 15, "the rest": 3}, "shares_of_the_highest_filled_state_percent": {"Ti 3d": 56, "Hf 5d": 34, "Sn 5p": 4, "Pd 4d": 1, "the rest": 6}, "shares_of_the_lowest_empty_state_percent": {"Ti 3d": 41, "Hf 5d": 21, "Pd 4d": 19, "Sn 5p": 17, "the rest": 2}}, "ground_state": {"method": "r²SCAN", "program": "our DFT code", "energy_above_hull_meV_per_atom": 6, "magnetic_order": "none"}, "run_times": {"this_property": ["Our DFT code, r²SCAN single point with density of states (24 atoms, 84 k-points, 455-point k-mesh for the density of states): 5.5 min on 16 vCPUs (AMD EPYC)."]}}